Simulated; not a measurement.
{"formula": "LiFePO4", "space_group": "Pnma", "property": "the electronic and static permittivities, Born charges and optical vibrations at Γ", "method": {"name": "the dielectric response, starting from the crystal as relaxed in r²SCAN", "program": "our DFT code", "run_in": "r²SCAN, with HSE06's ε∞", "as_run": ["Our DFT code calculated the vibrations at Γ and the Born charges in r²SCAN, from the forces and the Berry phases with atoms moved, for the relaxed crystal, in its magnetic order. Perturbation theory here doesn't take that functional with spin, so the electronic permittivity is HSE06's, on the same structure. In our tests HSE06's electronic permittivity was 5% below the measured one in MnO, and 7 to 25% below PBEsol+U's in four oxides."], "by_quantity": ["birefringence: HSE06, on the structure from r²SCAN, of the electrons alone, at long wavelengths; in size", "electronic permittivity: HSE06, on the structure from r²SCAN", "refractive index: HSE06, on the structure from r²SCAN, of the electrons alone, at long wavelengths"], "in_general": "Perturbation theory gives the electronic permittivity and, except in most magnets, the Born charges. Where it can't take the ground state's functional, another stands in. Harmonic vibrations give the ions' part. Against measurements, r²SCAN's electronic permittivity was typically 5% off (HSE06's 2%), at worst 31% high or 66% low, and the top frequency 3%. Across 120 crystals, r²SCAN's static permittivity was typically 4% off below 20, and 21% above. Our DFT code gives the electrons' response and force constants. A repeat uses VASP. Our own scripts take slopes where runs give only forces or Berry phases, impose symmetry and sum rules, find the modes, and apply Gonze and Lee's formulas."}, "notes": ["Our DFT code calculated the vibrations at Γ and the Born charges in r²SCAN, from the forces and the Berry phases with atoms moved, for the relaxed crystal, in its magnetic order. Perturbation theory here doesn't take that functional with spin, so the electronic permittivity is HSE06's, on the same structure. In our tests HSE06's electronic permittivity was 5% below the measured one in MnO, and 7 to 25% below PBEsol+U's in four oxides."], "structure": {"cell": {"a": 10.291, "b": 5.991, "c": 4.675}, "sites": [["Li", "4a", 0, 0, 0], ["Fe", "4c", 0.2184, 0.25, 0.4724], ["P", "4c", 0.4057, 0.25, 0.9197], ["O", "4c", 0.0437, 0.25, 0.7083], ["O", "4c", 0.4051, 0.25, 0.2456], ["O", "8d", 0.166, 0.5455, 0.287]], "relaxed_in": "r²SCAN", "starting_structure": "a measured one from the Crystallography Open Database"}, "values": {"electronic_permittivity": "2.93 (in HSE06, on the structure from r²SCAN)", "static_permittivity": 8.3, "refractive_index": "1.71 (in HSE06, on the structure from r²SCAN)", "birefringence": "0.012 (in HSE06, on the structure from r²SCAN)", "lowest_optical_vibration_at_Γ_in_cm⁻¹": "80 (in r²SCAN)", "highest_vibration_at_Γ_without_the_longitudinal_shift_in_cm⁻¹": "1125 (in r²SCAN)", "highest_vibration_at_Γ_with_the_longitudinal_shift_in_cm⁻¹": 1166}, "notes_on_the_results": {"notes": ["Electronic permittivity ε∞, with the ions held: 2.92 along a, 2.95 along b and 2.91 along c, with a mean of 2.93. Well below the gap and above the vibrations, the mean gives a refractive index of 1.710, and the birefringence is 0.012.", "Born charges in e, as means over directions: Li +1.12 (principal values +0.85, +1.16 and +1.33), Fe +2.39 (principal values +2.02, +2.46 and +2.68), P +3.53, O1 −1.72 (principal values −2.46, −1.40 and −1.30), O2 −1.65 (principal values −2.37, −1.37 and −1.21), O3 −1.83 (principal values −2.63, −1.68 and −1.18).", "Static permittivity, with the ions free and the cell held: 8.82 along a, 8.38 along b and 7.74 along c, with a mean of 8.31. Of the 5.39 that the ions add to the mean, 1.33 comes from the vibration at 230 cm⁻¹ (kinetic energy 45% Li, 27% O and 19% Fe), 0.55 from that at 353 cm⁻¹ (52% Li and 39% O) and 0.51 from that at 191 cm⁻¹ (70% O and 20% Fe). The polar vibrations' mean frequency, weighted by what each adds and taken over inverse squares, is 269 cm⁻¹.", "Optical vibrations at Γ, without the longitudinal shift, run from 80 to 1125 cm⁻¹, and number 81. The lowest one's kinetic energy is 46% O, 24% P and 21% Fe, and the highest one's 56% O and 43% P. With the field that a long polar wave brings, the highest frequency in any direction is 1166 cm⁻¹.", "For comparison, the crystal was relaxed again and calculated wholly in PBEsol, with a U of 3.5 eV on Fe. Its volume there is 0.5% larger. That gives a mean electronic permittivity of 3.23 and a static one of 8.79, with the lowest vibration at 83 cm⁻¹."]}, "run_times": {"this_calculation": ["Our DFT code, r²SCAN finite-difference Γ-point phonons with their ground state (28 atoms, 80 k-points, spin-polarised): 48 min on 16 vCPUs (Intel Xeon).", "Our DFT code, r²SCAN single point with Berry-phase polarisation, 26 runs (28 atoms, 224 k-points, spin-polarised): 2.1 to 8.1 min each on 16 vCPUs, summing to 1.9 h.", "Our DFT code, HSE06 single point (28 atoms, 36 k-points, spin-polarised): 9.7 min on 16 vCPUs (Intel Xeon).", "Our DFT code, HSE06 DFPT permittivity and Born charges with their ground state (28 atoms, 36 k-points, spin-polarised): 30 min on 32 vCPUs (Intel Xeon).", "Our DFT code, PBEsol+U single point, 2 runs (28 atoms, 36 k-points, spin-polarised): 64 to 80 s each on 4 vCPUs (Intel Xeon).", "Our DFT code, PBEsol+U single point (28 atoms, 140 k-points, spin-polarised): 34 s on 16 vCPUs (AMD EPYC).", "Our DFT code, PBEsol+U search for the lowest filling of the orbitals (28 atoms, 12 k-points, spin-polarised, light settings): 71 s on 4 vCPUs (Intel Xeon).", "Our DFT code, PBEsol+U relaxation (28 atoms, 36 k-points, spin-polarised, 8 steps): 3.2 min on 16 vCPUs (Intel Xeon).", "Our DFT code, PBEsol+U single point with band energies, 2 runs (28 atoms, 140 k-points, spin-polarised): 28 s (bands at 15 k-points) and 45 s (bands at 73 k-points) on 16 vCPUs (AMD EPYC).", "Our DFT code, PBEsol+U DFPT Γ-point phonons, permittivity and Born charges with their ground state (28 atoms, 36 k-points, spin-polarised): 42 min on 16 vCPUs (Intel Xeon).", "Together these used 74 vCPU-hours."]}}